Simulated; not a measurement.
{"formula": "Sr2ScAlS5", "space_group": "Cmc2_1", "property": "core-level binding energy in X-ray photoemission", "of": {"line": "Sc 2p3/2"}, "method": {"name": "HSE06 without the valence electrons' spin–orbit coupling, with a core electron taken out of one atom in a supercell of 54 atoms, and the valence electrons relaxed (ΔSCF)", "program": "dft", "known_error": "In our tests without moments, this calculation in HSE06 missed 25 measured lines of B to Ti by 0.45 eV on average, mostly on the low side."}, "notes": ["The hole leaves the supercell charged. The DFT code adds 0.37 eV for its periodic images, with the electrons' permittivity of 4.9 to 5.3 that it gives in r²SCAN.", "Counted from the valence band's top, an energy tells as much of that top as of the atom's charge, and a spectrum that is counted from the Fermi level would lie higher.", "The energies are the calculation's own, with no measured line to set their scale. In the supercell, the DFT code's search for a lower state of the electrons was off. Satellites, vibrations and surfaces are left out.", "The remaining notes are on the crystal's structure and ground state.", "The gap in r²SCAN is typically 20 to 30% too narrow, by our tests."], "structure": {"cell": {"a": 3.864, "b": 17.317, "c": 12.316}, "sites": [["Sr", "4a", 0, 0.1164, 0], ["Sr", "4a", 0, 0.1298, 0.3616], ["Sc", "4a", 0, 0.2101, 0.6544], ["Al", "4a", 0, 0.4393, 0.2479], ["S", "4a", 0, 0.0495, 0.647], ["S", "4a", 0, 0.2919, 0.0176], ["S", "4a", 0, 0.3132, 0.3019], ["S", "4a", 0, 0.3516, 0.6769], ["S", "4a", 0, 0.5007, 0.4039]], "relaxed_in": "r²SCAN", "starting_structure": "a calculated one from the Alexandria database"}, "values": {"binding_energy_from_the_valence_band_top_eV": 398.95, "counted_from": "the valence band's top"}, "ground_state": {"method": "r²SCAN", "program": "dft", "energy_above_hull_meV_per_atom": 12, "magnetic_order": "none"}, "notes_on_the_results": {"notes": ["The same calculation in plain r²SCAN gives 401.59 eV. Part of that difference is the core's own, and alike in all of the element's crystals."]}, "run_times": {"this_property": ["HSE06 single point (18 atoms, 12 k-points): 17 s on 16 vCPUs (AMD EPYC).", "r²SCAN DFPT permittivity and Born charges with their ground state (18 atoms, 81 k-points, further k-points of its own for the field's response): 21 s on 16 vCPUs (AMD EPYC).", "pydefect, image-charge correction: 2 s on 4 vCPUs (AMD EPYC).", "HSE06 ΔSCF core-level binding energy from a ground state and a spin-polarised core-hole run (54 atoms, 4 k-points): 16 min on 32 vCPUs (Intel Xeon).", "r²SCAN single point (18 atoms, 12 k-points): 10 s on 4 vCPUs (AMD EPYC).", "r²SCAN ΔSCF core-level binding energy from a ground state and a spin-polarised core-hole run (54 atoms, 4 k-points): 61 s on 16 vCPUs (Intel Xeon).", "Together these used 8.8 vCPU-hours."]}}